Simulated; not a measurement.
{"material": "amorphous Sc₀.₆Y₀.₄O₀.₉₁N₀.₃₉ on GaN", "family": "amorphous insulators on GaN and silicon carbide", "design": {"channel": "GaN", "host": "Sc", "guest": "Y", "share": 0.4, "nitrogen": 0.3}, "what": "one periodic stack of amorphous Sc₀.₆Y₀.₄O₀.₉₁N₀.₃₉ and GaN(0001), with two interfaces", "formula": "Ga120Sc30Y20H18N142O51", "method": "Quenched from the melt with the learned potential PET-MAD, and partly relaxed in r²SCAN with the channel's inner planes held. The barriers use this stack's line-up, HSE06 edges for the channel, and dielectric-dependent PBE0 edges for the vibrating glass. The channel is two mirrored halves, whose backs are capped with hydrogen and face each other across a gap.", "check_against_measurements": {"summary": "Barriers for holes were compared with 18 photoemission values from three groups, mostly of simple oxides on GaN. A change of insulator within one group's values was 0.63 eV off, against 1.03 eV for predicting no change, but among the metal oxides alone it was hardly better than predicting no change. Barriers for electrons failed the same check (1.6 eV off, no better than no change), and oxynitrides, the interface's own dipole and the other properties are unchecked.", "properties": {"barrier for holes": {"bar": "missed, with an error in a change of 0.63 eV, where 0.5 was allowed and predicting no change gives 1.03", "least_change_taken_as_resolved": "0.65 eV"}}, "failed": {"barrier for electrons": "an error in a change of 1.63 eV, against a bar of 0.50 and 1.60 for predicting no change"}}, "known_limit": "Against 12 measured cases on GaN and SiC, ten of this method's conduction edges were within about 0.8 eV, as often high as low. MgO's was about 3 eV too low, and that of an oxide of Al and Ti 1.5 eV too high. So a change in the barrier for electrons between insulators was no better than predicting none.", "caveats": ["By our own rule, a cell is partly crystallised if its cations' strongest Bragg peak is over half a perfect crystal's. Glassy ones have 0.15 to 0.4 of it, and some lie between.", "The hybrid's gaps of these glasses can miss those of real films by about 2 eV either way. Silica's is 9.9 eV against a measured 8.9 (Afanas'ev and Stesmans, 2000), and MgO's barriers on GaN are 2.3 eV for holes and 0.1 for electrons, against a measured 1.2 and 2.8 (Supardan and colleagues, 2019)."], "quench_ps": 13.8, "partly_crystallised": false, "strongest_bragg_peak_of_the_cations": 0.369, "barriers_ev": {"electrons": 1.113, "holes": -0.252}, "r2scan_gap_at_one_k_point_ev": 0.932, "largest_force_left_ev_angstrom": 0.063, "structure_from_learned_potential": {"lattice_angstrom": [[9.567, 5.524, 0.0], [-9.567, 5.524, 0.0], [0.0, 0.0, 47.818]], "sites_fractional": [["Ga", 0.0025, 0.5023, 0.5885], ["Ga", 0.1682, 0.8315, 0.5866], ["Ga", 0.0023, 0.002, 0.5874], ["Ga", 0.1673, 0.3345, 0.5866], ["Ga", 0.3332, 0.6692, 0.5875], ["Ga", 0.337, 0.1719, 0.5864], ["Ga", 0.5034, 0.5019, 0.5869], ["Ga", 0.6713, 0.8363, 0.5869], ["Ga", 0.5003, 0.001, 0.5785], ["Ga", 0.6702, 0.3376, 0.5878], ["Ga", 0.8349, 0.666, 0.5863], ["Ga", 0.8381, 0.1683, 0.5867], ["N", 0.1687, 0.6655, 0.5726], ["N", 0.3347, 0.0041, 0.5724], ["N", 0.1702, 0.1693, 0.5733], ["N", 0.3366, 0.5031, 0.5742], ["N", 0.5024, 0.834, 0.5734], ["N", 0.5045, 0.3365, 0.5735], ["N", 0.6682, 0.6689, 0.5736], ["N", 0.8342, 0.0016, 0.573], ["N", 0.6694, 0.1695, 0.5739], ["N", 0.8347, 0.4995, 0.5733], ["N", 0.0012, 0.8336, 0.5732], ["N", 0.001, 0.3345, 0.5733], ["Ga", 0.1664, 0.6659, 0.5324], ["Ga", 0.331, 0.0001, 0.5313], ["Ga", 0.1668, 0.1669, 0.5325], ["Ga", 0.3336, 0.5002, 0.5329], ["Ga", 0.5002, 0.8308, 0.5316], ["Ga", 0.5006, 0.3337, 0.5326], ["Ga", 0.6671, 0.6665, 0.5325], ["Ga", 0.834, 0.0003, 0.5324], ["Ga", 0.6695, 0.1696, 0.5317], ["Ga", 0.8342, 0.5002, 0.5327], ["Ga", 0.9998, 0.8333, 0.5326], ["Ga", 0.0006, 0.3343, 0.5326], ["N", 0.0, 0.5, 0.5191], ["N", 0.1667, 0.8333, 0.5191], ["N", 0.0, 0.0, 0.5191], ["N", 0.1667, 0.3333, 0.5191], ["N", 0.3333, 0.6667, 0.5191], ["N", 0.3333, 0.1667, 0.5191], ["N", 0.5, 0.5, 0.5191], ["N", 0.6667, 0.8333, 0.5191], ["N", 0.5, 0.0, 0.5191], ["N", 0.6667, 0.3333, 0.5191], ["N", 0.8333, 0.6667, 0.5191], ["N", 0.8333, 0.1667, 0.5191], ["Ga", 0.0, 0.5, 0.4781], ["Ga", 0.1667, 0.8333, 0.4781], ["Ga", 0.0, 0.0, 0.4781], ["Ga", 0.1667, 0.3333, 0.4781], ["Ga", 0.3333, 0.6667, 0.4781], ["Ga", 0.3333, 0.1667, 0.4781], ["Ga", 0.5, 0.5, 0.4781], ["Ga", 0.6667, 0.8333, 0.4781], ["Ga", 0.5, 0.0, 0.4781], ["Ga", 0.6667, 0.3333, 0.4781], ["Ga", 0.8333, 0.6667, 0.4781], ["Ga", 0.8333, 0.1667, 0.4781], ["N", 0.1667, 0.6667, 0.4647], ["N", 0.3333, 1.0, 0.4647], ["N", 0.1667, 0.1667, 0.4647], ["N", 0.3333, 0.5, 0.4647], ["N", 0.5, 0.8333, 0.4647], ["N", 0.5, 0.3333, 0.4647], ["N", 0.6667, 0.6667, 0.4647], ["N", 0.8333, 1.0, 0.4647], ["N", 0.6667, 0.1667, 0.4647], ["N", 0.8333, 0.5, 0.4647], ["N", 0.0, 0.8333, 0.4647], ["N", 1.0, 0.3333, 0.4647], ["Ga", 0.1667, 0.6667, 0.4238], ["Ga", 0.3333, 1.0, 0.4238], ["Ga", 0.1667, 0.1667, 0.4238], ["Ga", 0.3333, 0.5, 0.4238], ["Ga", 0.5, 0.8333, 0.4238], ["Ga", 0.5, 0.3333, 0.4238], ["Ga", 0.6667, 0.6667, 0.4238], ["Ga", 0.8333, 1.0, 0.4238], ["Ga", 0.6667, 0.1667, 0.4238], ["Ga", 0.8333, 0.5, 0.4238], ["Ga", 0.0, 0.8333, 0.4238], ["Ga", 1.0, 0.3333, 0.4238], ["N", 0.0, 0.5, 0.4104], ["N", 0.1667, 0.8333, 0.4104], ["N", 0.0, 0.0, 0.4104], ["N", 0.1667, 0.3333, 0.4104], ["N", 0.3333, 0.6667, 0.4104], ["N", 0.3333, 0.1667, 0.4104], ["N", 0.5, 0.5, 0.4104], ["N", 0.6667, 0.8333, 0.4104], ["N", 0.5, 0.0, 0.4104], ["N", 0.6667, 0.3333, 0.4104], ["N", 0.8333, 0.6667, 0.4104], ["N", 0.8333, 0.1667, 0.4104], ["Ga", 0.0, 0.5, 0.3695], ["Ga", 0.1667, 0.8333, 0.3695], ["Ga", 0.0, 0.0, 0.3695], ["Ga", 0.1667, 0.3333, 0.3695], ["Ga", 0.3333, 0.6667, 0.3695], ["Ga", 0.3333, 0.1667, 0.3695], ["Ga", 0.5, 0.5, 0.3695], ["Ga", 0.6667, 0.8333, 0.3695], ["Ga", 0.5, 0.0, 0.3695], ["Ga", 0.6667, 0.3333, 0.3695], ["Ga", 0.8333, 0.6667, 0.3695], ["Ga", 0.8333, 0.1667, 0.3695], ["N", 0.1667, 0.6667, 0.3561], ["N", 0.3333, 1.0, 0.3561], ["N", 0.1667, 0.1667, 0.3561], ["N", 0.3333, 0.5, 0.3561], ["N", 0.5, 0.8333, 0.3561], ["N", 0.5, 0.3333, 0.3561], ["N", 0.6667, 0.6667, 0.3561], ["N", 0.8333, 1.0, 0.3561], ["N", 0.6667, 0.1667, 0.3561], ["N", 0.8333, 0.5, 0.3561], ["N", 0.0, 0.8333, 0.3561], ["N", 1.0, 0.3333, 0.3561], ["H", 0.3333, 1.0, 0.3348], ["H", 0.1667, 0.1667, 0.3348], ["H", 0.3333, 0.5, 0.3348], ["H", 0.5, 0.8333, 0.3348], ["H", 0.6667, 0.6667, 0.3348], ["H", 0.6667, 0.1667, 0.3348], ["H", 0.8333, 0.5, 0.3348], ["H", 0.0, 0.8333, 0.3348], ["H", 1.0, 0.3333, 0.3348], ["Ga", 0.0001, 0.5033, 0.0021], ["Ga", 0.1649, 0.8324, 0.0017], ["Ga", 0.998, 0.9976, 0.0002], ["Ga", 0.1699, 0.3326, 0.0003], ["Ga", 0.3329, 0.6712, 0.9966], ["Ga", 0.3314, 0.1635, 0.0006], ["Ga", 0.4984, 0.4995, 0.9987], ["Ga", 0.6661, 0.8322, 0.9993], ["Ga", 0.5043, 0.0018, 0.0018], ["Ga", 0.6667, 0.3302, 0.9998], ["Ga", 0.8304, 0.6647, 0.0009], ["Ga", 0.835, 0.1658, 0.9992], ["N", 0.1693, 0.6679, 0.0135], ["N", 0.3338, 0.999, 0.0138], ["N", 0.1645, 0.1645, 0.0135], ["N", 0.3338, 0.5038, 0.0117], ["N", 0.4992, 0.8307, 0.0128], ["N", 0.4986, 0.3332, 0.0128], ["N", 0.6637, 0.6642, 0.013], ["N", 0.8327, 0.9984, 0.0133], ["N", 0.6704, 0.167, 0.0144], ["N", 0.8313, 0.4996, 0.0141], ["N", 0.9974, 0.8318, 0.0137], ["N", 0.0028, 0.3345, 0.0129], ["Ga", 0.1681, 0.6669, 0.0544], ["Ga", 0.3338, 0.0003, 0.0546], ["Ga", 0.1662, 0.1662, 0.0544], ["Ga", 0.3339, 0.5013, 0.0535], ["Ga", 0.4997, 0.8322, 0.0539], ["Ga", 0.5002, 0.3338, 0.0539], ["Ga", 0.666, 0.6662, 0.0541], ["Ga", 0.833, 0.9998, 0.0541], ["Ga", 0.6678, 0.1673, 0.0547], ["Ga", 0.8328, 0.4998, 0.0547], ["Ga", 0.9994, 0.8332, 0.0546], ["Ga", 0.0002, 0.3329, 0.0542], ["N", 0.0, 0.5, 0.0677], ["N", 0.1667, 0.8333, 0.0677], ["N", 0.0, 0.0, 0.0677], ["N", 0.1667, 0.3333, 0.0677], ["N", 0.3333, 0.6667, 0.0677], ["N", 0.3333, 0.1667, 0.0677], ["N", 0.5, 0.5, 0.0677], ["N", 0.6667, 0.8333, 0.0677], ["N", 0.5, 0.0, 0.0677], ["N", 0.6667, 0.3333, 0.0677], ["N", 0.8333, 0.6667, 0.0677], ["N", 0.8333, 0.1667, 0.0677], ["Ga", 0.0, 0.5, 0.1086], ["Ga", 0.1667, 0.8333, 0.1086], ["Ga", 0.0, 0.0, 0.1086], ["Ga", 0.1667, 0.3333, 0.1086], ["Ga", 0.3333, 0.6667, 0.1086], ["Ga", 0.3333, 0.1667, 0.1086], ["Ga", 0.5, 0.5, 0.1086], ["Ga", 0.6667, 0.8333, 0.1086], ["Ga", 0.5, 0.0, 0.1086], ["Ga", 0.6667, 0.3333, 0.1086], ["Ga", 0.8333, 0.6667, 0.1086], ["Ga", 0.8333, 0.1667, 0.1086], ["N", 0.1667, 0.6667, 0.122], ["N", 0.3333, 1.0, 0.122], ["N", 0.1667, 0.1667, 0.122], ["N", 0.3333, 0.5, 0.122], ["N", 0.5, 0.8333, 0.122], ["N", 0.5, 0.3333, 0.122], ["N", 0.6667, 0.6667, 0.122], ["N", 0.8333, 1.0, 0.122], ["N", 0.6667, 0.1667, 0.122], ["N", 0.8333, 0.5, 0.122], ["N", 0.0, 0.8333, 0.122], ["N", 1.0, 0.3333, 0.122], ["Ga", 0.1667, 0.6667, 0.1629], ["Ga", 0.3333, 1.0, 0.1629], ["Ga", 0.1667, 0.1667, 0.1629], ["Ga", 0.3333, 0.5, 0.1629], ["Ga", 0.5, 0.8333, 0.1629], ["Ga", 0.5, 0.3333, 0.1629], ["Ga", 0.6667, 0.6667, 0.1629], ["Ga", 0.8333, 1.0, 0.1629], ["Ga", 0.6667, 0.1667, 0.1629], ["Ga", 0.8333, 0.5, 0.1629], ["Ga", 0.0, 0.8333, 0.1629], ["Ga", 1.0, 0.3333, 0.1629], ["N", 0.0, 0.5, 0.1763], ["N", 0.1667, 0.8333, 0.1763], ["N", 0.0, 0.0, 0.1763], ["N", 0.1667, 0.3333, 0.1763], ["N", 0.3333, 0.6667, 0.1763], ["N", 0.3333, 0.1667, 0.1763], ["N", 0.5, 0.5, 0.1763], ["N", 0.6667, 0.8333, 0.1763], ["N", 0.5, 0.0, 0.1763], ["N", 0.6667, 0.3333, 0.1763], ["N", 0.8333, 0.6667, 0.1763], ["N", 0.8333, 0.1667, 0.1763], ["Ga", 0.0, 0.5, 0.2173], ["Ga", 0.1667, 0.8333, 0.2173], ["Ga", 0.0, 0.0, 0.2173], ["Ga", 0.1667, 0.3333, 0.2173], ["Ga", 0.3333, 0.6667, 0.2173], ["Ga", 0.3333, 0.1667, 0.2173], ["Ga", 0.5, 0.5, 0.2173], ["Ga", 0.6667, 0.8333, 0.2173], ["Ga", 0.5, 0.0, 0.2173], ["Ga", 0.6667, 0.3333, 0.2173], ["Ga", 0.8333, 0.6667, 0.2173], ["Ga", 0.8333, 0.1667, 0.2173], ["N", 0.1667, 0.6667, 0.2306], ["N", 0.3333, 1.0, 0.2306], ["N", 0.1667, 0.1667, 0.2306], ["N", 0.3333, 0.5, 0.2306], ["N", 0.5, 0.8333, 0.2306], ["N", 0.5, 0.3333, 0.2306], ["N", 0.6667, 0.6667, 0.2306], ["N", 0.8333, 1.0, 0.2306], ["N", 0.6667, 0.1667, 0.2306], ["N", 0.8333, 0.5, 0.2306], ["N", 0.0, 0.8333, 0.2306], ["N", 1.0, 0.3333, 0.2306], ["H", 0.3333, 1.0, 0.252], ["H", 0.1667, 0.1667, 0.252], ["H", 0.3333, 0.5, 0.252], ["H", 0.5, 0.8333, 0.252], ["H", 0.6667, 0.6667, 0.252], ["H", 0.6667, 0.1667, 0.252], ["H", 0.8333, 0.5, 0.252], ["H", 0.0, 0.8333, 0.252], ["H", 1.0, 0.3333, 0.252], ["N", 0.3538, 0.3516, 0.6797], ["Y", 0.1745, 0.1689, 0.6525], ["N", 0.8131, 0.3313, 0.9081], ["O", 0.4612, 0.3638, 0.7903], ["O", 0.1254, 0.4294, 0.9105], ["O", 0.8931, 0.5815, 0.7438], ["N", 0.054, 0.3524, 0.7923], ["O", 0.5183, 0.1747, 0.6714], ["Y", 0.1791, 0.3325, 0.7121], ["O", 0.6678, 0.838, 0.6262], ["N", 0.9983, 0.0093, 0.6259], ["O", 0.1573, 0.9724, 0.9143], ["O", 0.5235, 0.6724, 0.9069], ["Sc", 0.1634, 0.1505, 0.9376], ["Y", 0.3179, 0.1182, 0.8822], ["Sc", 0.0135, 0.3551, 0.9465], ["O", 0.5914, 0.9001, 0.7885], ["Y", 0.8789, 0.7141, 0.7092], ["Sc", 0.8815, 0.3497, 0.813], ["O", 0.3566, 0.1837, 0.6254], ["O", 0.1754, 0.3311, 0.9602], ["Y", 0.333, 0.5249, 0.9304], ["O", 0.5666, 0.9289, 0.8569], ["O", 0.8317, 0.1676, 0.6259], ["Sc", 0.8418, 0.0061, 0.6489], ["Sc", 0.0825, 0.7309, 0.761], ["Sc", 0.6778, 0.8567, 0.7057], ["O", 0.3175, 0.1597, 0.9621], ["O", 0.1692, 0.3412, 0.6256], ["N", 0.8108, 0.8903, 0.8527], ["O", 0.7354, 0.7114, 0.7885], ["Sc", 0.65, 0.8456, 0.8828], ["Sc", 0.9179, 0.1969, 0.7664], ["Y", 0.2563, 0.9055, 0.7067], ["O", 0.1586, 0.9707, 0.8506], ["Sc", 0.008, 0.3466, 0.6499], ["O", 0.4258, 0.0795, 0.7313], ["N", 0.8339, 0.3319, 0.6781], ["Y", 0.7365, 0.0149, 0.8231], ["O", 0.5127, 0.5015, 0.6262], ["Sc", 0.6794, 0.1612, 0.9407], ["N", 0.4531, 0.1064, 0.7905], ["Sc", 0.7122, 0.8511, 0.7651], ["O", 0.4668, 0.0949, 0.911], ["Sc", 0.3494, 0.7005, 0.7489], ["O", 0.0668, 0.8661, 0.7308], ["O", 0.9522, 0.6593, 0.9076], ["Y", 0.8019, 0.4939, 0.8813], ["Sc", 0.0344, 0.0005, 0.7567], ["O", 0.5067, 0.2195, 0.8561], ["Sc", 0.5982, 0.2357, 0.7116], ["O", 0.7042, 0.0204, 0.9083], ["Sc", 0.5718, 0.0427, 0.765], ["Y", 0.7049, 0.5202, 0.7722], ["O", 0.6714, 0.5114, 0.6755], ["Sc", 0.5128, 0.8336, 0.6554], ["O", 0.9955, 0.3301, 0.7284], ["O", 0.9987, 0.9879, 0.9603], ["O", 0.6677, 0.4951, 0.9133], ["N", 0.3375, 0.5083, 0.7418], ["Sc", 0.0239, 0.5128, 0.7059], ["Y", 0.9813, 0.9307, 0.8817], ["O", 0.0012, 0.1783, 0.6756], ["O", 0.8227, 0.8266, 0.9141], ["Y", 0.3383, 0.8895, 0.9388], ["Sc", 0.3377, 0.0057, 0.6472], ["O", 0.0024, 0.1127, 0.9071], ["Sc", 0.5094, 0.3412, 0.6524], ["O", 0.2035, 0.201, 0.753], ["O", 0.5128, 0.0058, 0.9631], ["N", 0.0043, 0.506, 0.6275], ["O", 0.353, 0.8539, 0.6706], ["Y", 0.5109, 0.5162, 0.7117], ["Sc", 0.8431, 0.1625, 0.7055], ["N", 0.8564, 0.0065, 0.7309], ["O", 0.995, 0.506, 0.9631], ["Y", 0.958, 0.2647, 0.8856], ["O", 0.6913, 0.6986, 0.7306], ["Sc", 0.0009, 0.8123, 0.9389], ["N", 0.6844, 0.0087, 0.6752], ["N", 0.8227, 0.23, 0.8487], ["N", 0.1917, 0.8387, 0.6246], ["O", 0.6708, 0.3328, 0.627], ["Y", 0.2631, 0.3894, 0.7816], ["Sc", 0.172, 0.6718, 0.65], ["Y", 0.6261, 0.1274, 0.8767], ["O", 0.7559, 0.1794, 0.7888], ["O", 0.1563, 0.8292, 0.9628], ["N", 0.0012, 0.6572, 0.6779], ["O", 0.3523, 0.6866, 0.6264], ["Sc", 0.8301, 0.9915, 0.9388], ["O", 0.5615, 0.3651, 0.7361], ["Sc", 0.3964, 0.2027, 0.7602], ["O", 0.4945, 0.5018, 0.9584], ["Y", 0.9131, 0.8498, 0.8143], ["Y", 0.4953, 0.3153, 0.9377], ["N", 0.1564, 0.4918, 0.678], ["Y", 0.0119, 0.8352, 0.6466], ["Sc", 0.6638, 0.6658, 0.9354], ["O", 0.1871, 0.6925, 0.7275], ["O", 0.8287, 0.661, 0.961], ["N", 0.8478, 0.1657, 0.9594], ["Sc", 0.6921, 0.1841, 0.6532], ["O", 0.829, 0.8299, 0.6741], ["N", 0.0935, 0.8876, 0.7865], ["Sc", 0.8445, 0.5023, 0.6517], ["O", 0.7039, 0.1716, 0.7334], ["O", 0.8232, 0.6539, 0.6255], ["Sc", 0.8307, 0.491, 0.9415], ["O", 0.2637, 0.7605, 0.781], ["Y", 0.3399, 0.5106, 0.6522], ["Sc", 0.6726, 0.6714, 0.6499], ["O", 0.3172, 0.2771, 0.9091], ["N", 0.6721, 0.3236, 0.9607], ["O", 0.5371, 0.8517, 0.7356], ["N", 0.8966, 0.005, 0.7879], ["N", 0.7584, 0.4469, 0.8121], ["O", 0.6817, 0.8258, 0.9608], ["N", 0.1943, 0.9979, 0.6725], ["Sc", 0.5553, 0.2842, 0.8166], ["O", 0.3288, 0.6854, 0.9568], ["Y", 0.2736, 0.9232, 0.8108], ["N", 0.5283, 0.6864, 0.677]]}, "structure_after_r2scan": {"lattice_angstrom": [[9.567, 5.524, 0.0], [-9.567, 5.524, 0.0], [0.0, 0.0, 47.818]], "sites_fractional": [["Ga", 0.0004, 0.5023, 0.589], ["Ga", 0.1667, 0.8316, 0.587], ["Ga", 0.0002, 0.0023, 0.5879], ["Ga", 0.1653, 0.3345, 0.5871], ["Ga", 0.3313, 0.6689, 0.5878], ["Ga", 0.3351, 0.172, 0.5869], ["Ga", 0.5013, 0.5018, 0.5875], ["Ga", 0.6693, 0.8363, 0.5874], ["Ga", 0.4987, 0.0013, 0.5787], ["Ga", 0.6683, 0.3377, 0.5883], ["Ga", 0.8324, 0.6654, 0.5866], ["Ga", 0.8359, 0.1682, 0.5873], ["N", 0.1673, 0.6657, 0.5729], ["N", 0.3333, 0.0047, 0.5726], ["N", 0.1688, 0.1697, 0.5735], ["N", 0.3348, 0.5029, 0.5744], ["N", 0.5006, 0.8339, 0.5735], ["N", 0.5028, 0.3367, 0.5737], ["N", 0.6662, 0.6689, 0.5738], ["N", 0.8319, 0.0017, 0.5732], ["N", 0.6681, 0.17, 0.574], ["N", 0.8328, 0.4996, 0.5735], ["N", 0.999, 0.8334, 0.5735], ["N", 0.9993, 0.3343, 0.5736], ["Ga", 0.1662, 0.6658, 0.5328], ["Ga", 0.3308, 0.0005, 0.5316], ["Ga", 0.1665, 0.1671, 0.5328], ["Ga", 0.3334, 0.5, 0.5332], ["Ga", 0.5, 0.8309, 0.5319], ["Ga", 0.5007, 0.3341, 0.5329], ["Ga", 0.6669, 0.6667, 0.5329], ["Ga", 0.8336, 0.0003, 0.5328], ["Ga", 0.6695, 0.1698, 0.5321], ["Ga", 0.8341, 0.5004, 0.533], ["Ga", 0.9995, 0.8333, 0.533], ["Ga", 0.0005, 0.3343, 0.533], ["N", 0.0, 0.5, 0.5191], ["N", 0.1667, 0.8333, 0.5191], ["N", 0.0, 0.0, 0.5191], ["N", 0.1667, 0.3333, 0.5191], ["N", 0.3333, 0.6667, 0.5191], ["N", 0.3333, 0.1667, 0.5191], ["N", 0.5, 0.5, 0.5191], ["N", 0.6667, 0.8333, 0.5191], ["N", 0.5, 0.0, 0.5191], ["N", 0.6667, 0.3333, 0.5191], ["N", 0.8333, 0.6667, 0.5191], ["N", 0.8333, 0.1667, 0.5191], ["Ga", 0.0, 0.5, 0.4781], ["Ga", 0.1667, 0.8333, 0.4781], ["Ga", 0.0, 0.0, 0.4781], ["Ga", 0.1667, 0.3333, 0.4781], ["Ga", 0.3333, 0.6667, 0.4781], ["Ga", 0.3333, 0.1667, 0.4781], ["Ga", 0.5, 0.5, 0.4781], ["Ga", 0.6667, 0.8333, 0.4781], ["Ga", 0.5, 0.0, 0.4781], ["Ga", 0.6667, 0.3333, 0.4781], ["Ga", 0.8333, 0.6667, 0.4781], ["Ga", 0.8333, 0.1667, 0.4781], ["N", 0.1667, 0.6667, 0.4647], ["N", 0.3333, 1.0, 0.4647], ["N", 0.1667, 0.1667, 0.4647], ["N", 0.3333, 0.5, 0.4647], ["N", 0.5, 0.8333, 0.4647], ["N", 0.5, 0.3333, 0.4647], ["N", 0.6667, 0.6667, 0.4647], ["N", 0.8333, 1.0, 0.4647], ["N", 0.6667, 0.1667, 0.4647], ["N", 0.8333, 0.5, 0.4647], ["N", 0.0, 0.8333, 0.4647], ["N", 1.0, 0.3333, 0.4647], ["Ga", 0.1667, 0.6667, 0.4238], ["Ga", 0.3333, 1.0, 0.4238], ["Ga", 0.1667, 0.1667, 0.4238], ["Ga", 0.3333, 0.5, 0.4238], ["Ga", 0.5, 0.8333, 0.4238], ["Ga", 0.5, 0.3333, 0.4238], ["Ga", 0.6667, 0.6667, 0.4238], ["Ga", 0.8333, 1.0, 0.4238], ["Ga", 0.6667, 0.1667, 0.4238], ["Ga", 0.8333, 0.5, 0.4238], ["Ga", 0.0, 0.8333, 0.4238], ["Ga", 1.0, 0.3333, 0.4238], ["N", 0.0, 0.5, 0.4104], ["N", 0.1667, 0.8333, 0.4104], ["N", 0.0, 0.0, 0.4104], ["N", 0.1667, 0.3333, 0.4104], ["N", 0.3333, 0.6667, 0.4104], ["N", 0.3333, 0.1667, 0.4104], ["N", 0.5, 0.5, 0.4104], ["N", 0.6667, 0.8333, 0.4104], ["N", 0.5, 0.0, 0.4104], ["N", 0.6667, 0.3333, 0.4104], ["N", 0.8333, 0.6667, 0.4104], ["N", 0.8333, 0.1667, 0.4104], ["Ga", 0.0, 0.5, 0.3695], ["Ga", 0.1667, 0.8333, 0.3695], ["Ga", 0.0, 0.0, 0.3695], ["Ga", 0.1667, 0.3333, 0.3695], ["Ga", 0.3333, 0.6667, 0.3695], ["Ga", 0.3333, 0.1667, 0.3695], ["Ga", 0.5, 0.5, 0.3695], ["Ga", 0.6667, 0.8333, 0.3695], ["Ga", 0.5, 0.0, 0.3695], ["Ga", 0.6667, 0.3333, 0.3695], ["Ga", 0.8333, 0.6667, 0.3695], ["Ga", 0.8333, 0.1667, 0.3695], ["N", 0.1667, 0.6667, 0.3561], ["N", 0.3333, 1.0, 0.3561], ["N", 0.1667, 0.1667, 0.3561], ["N", 0.3333, 0.5, 0.3561], ["N", 0.5, 0.8333, 0.3561], ["N", 0.5, 0.3333, 0.3561], ["N", 0.6667, 0.6667, 0.3561], ["N", 0.8333, 1.0, 0.3561], ["N", 0.6667, 0.1667, 0.3561], ["N", 0.8333, 0.5, 0.3561], ["N", 0.0, 0.8333, 0.3561], ["N", 1.0, 0.3333, 0.3561], ["H", 0.3333, 1.0, 0.3348], ["H", 0.1667, 0.1667, 0.3348], ["H", 0.3333, 0.5, 0.3348], ["H", 0.5, 0.8333, 0.3348], ["H", 0.6667, 0.6667, 0.3348], ["H", 0.6667, 0.1667, 0.3348], ["H", 0.8333, 0.5, 0.3348], ["H", 0.0, 0.8333, 0.3348], ["H", 1.0, 0.3333, 0.3348], ["Ga", 0.0003, 0.502, 0.0017], ["Ga", 0.1647, 0.8305, 0.0017], ["Ga", 0.9982, 0.9966, 0.0003], ["Ga", 0.1684, 0.3317, 0.9997], ["Ga", 0.3326, 0.6694, 0.9961], ["Ga", 0.3311, 0.1624, 0.0007], ["Ga", 0.498, 0.4985, 0.9987], ["Ga", 0.6662, 0.8311, 0.9993], ["Ga", 0.5039, 0.0002, 0.0017], ["Ga", 0.6672, 0.3292, 1.0], ["Ga", 0.8307, 0.6637, 0.0007], ["Ga", 0.835, 0.1647, 0.9991], ["N", 0.1694, 0.6664, 0.0135], ["N", 0.3336, 0.9976, 0.0138], ["N", 0.1644, 0.1643, 0.0134], ["N", 0.3333, 0.5024, 0.0116], ["N", 0.499, 0.8293, 0.0127], ["N", 0.4985, 0.3324, 0.0128], ["N", 0.664, 0.6631, 0.013], ["N", 0.8329, 0.9971, 0.0134], ["N", 0.67, 0.1654, 0.0144], ["N", 0.8323, 0.4993, 0.0141], ["N", 0.9976, 0.8307, 0.0137], ["N", 0.0024, 0.3337, 0.0131], ["Ga", 0.1681, 0.6665, 0.0542], ["Ga", 0.3337, 0.0001, 0.0545], ["Ga", 0.1661, 0.1665, 0.0543], ["Ga", 0.3335, 0.5012, 0.0532], ["Ga", 0.4995, 0.8319, 0.0537], ["Ga", 0.5001, 0.3338, 0.0538], ["Ga", 0.666, 0.6661, 0.0539], ["Ga", 0.833, 0.9997, 0.054], ["Ga", 0.6676, 0.1668, 0.0545], ["Ga", 0.8329, 0.4998, 0.0545], ["Ga", 0.9994, 0.8331, 0.0545], ["Ga", 0.0001, 0.3329, 0.054], ["N", 0.0, 0.5, 0.0677], ["N", 0.1667, 0.8333, 0.0677], ["N", 0.0, 0.0, 0.0677], ["N", 0.1667, 0.3333, 0.0677], ["N", 0.3333, 0.6667, 0.0677], ["N", 0.3333, 0.1667, 0.0677], ["N", 0.5, 0.5, 0.0677], ["N", 0.6667, 0.8333, 0.0677], ["N", 0.5, 0.0, 0.0677], ["N", 0.6667, 0.3333, 0.0677], ["N", 0.8333, 0.6667, 0.0677], ["N", 0.8333, 0.1667, 0.0677], ["Ga", 0.0, 0.5, 0.1086], ["Ga", 0.1667, 0.8333, 0.1086], ["Ga", 0.0, 0.0, 0.1086], ["Ga", 0.1667, 0.3333, 0.1086], ["Ga", 0.3333, 0.6667, 0.1086], ["Ga", 0.3333, 0.1667, 0.1086], ["Ga", 0.5, 0.5, 0.1086], ["Ga", 0.6667, 0.8333, 0.1086], ["Ga", 0.5, 0.0, 0.1086], ["Ga", 0.6667, 0.3333, 0.1086], ["Ga", 0.8333, 0.6667, 0.1086], ["Ga", 0.8333, 0.1667, 0.1086], ["N", 0.1667, 0.6667, 0.122], ["N", 0.3333, 1.0, 0.122], ["N", 0.1667, 0.1667, 0.122], ["N", 0.3333, 0.5, 0.122], ["N", 0.5, 0.8333, 0.122], ["N", 0.5, 0.3333, 0.122], ["N", 0.6667, 0.6667, 0.122], ["N", 0.8333, 1.0, 0.122], ["N", 0.6667, 0.1667, 0.122], ["N", 0.8333, 0.5, 0.122], ["N", 0.0, 0.8333, 0.122], ["N", 1.0, 0.3333, 0.122], ["Ga", 0.1667, 0.6667, 0.1629], ["Ga", 0.3333, 1.0, 0.1629], ["Ga", 0.1667, 0.1667, 0.1629], ["Ga", 0.3333, 0.5, 0.1629], ["Ga", 0.5, 0.8333, 0.1629], ["Ga", 0.5, 0.3333, 0.1629], ["Ga", 0.6667, 0.6667, 0.1629], ["Ga", 0.8333, 1.0, 0.1629], ["Ga", 0.6667, 0.1667, 0.1629], ["Ga", 0.8333, 0.5, 0.1629], ["Ga", 0.0, 0.8333, 0.1629], ["Ga", 1.0, 0.3333, 0.1629], ["N", 0.0, 0.5, 0.1763], ["N", 0.1667, 0.8333, 0.1763], ["N", 0.0, 0.0, 0.1763], ["N", 0.1667, 0.3333, 0.1763], ["N", 0.3333, 0.6667, 0.1763], ["N", 0.3333, 0.1667, 0.1763], ["N", 0.5, 0.5, 0.1763], ["N", 0.6667, 0.8333, 0.1763], ["N", 0.5, 0.0, 0.1763], ["N", 0.6667, 0.3333, 0.1763], ["N", 0.8333, 0.6667, 0.1763], ["N", 0.8333, 0.1667, 0.1763], ["Ga", 0.0, 0.5, 0.2173], ["Ga", 0.1667, 0.8333, 0.2173], ["Ga", 0.0, 0.0, 0.2173], ["Ga", 0.1667, 0.3333, 0.2173], ["Ga", 0.3333, 0.6667, 0.2173], ["Ga", 0.3333, 0.1667, 0.2173], ["Ga", 0.5, 0.5, 0.2173], ["Ga", 0.6667, 0.8333, 0.2173], ["Ga", 0.5, 0.0, 0.2173], ["Ga", 0.6667, 0.3333, 0.2173], ["Ga", 0.8333, 0.6667, 0.2173], ["Ga", 0.8333, 0.1667, 0.2173], ["N", 0.1667, 0.6667, 0.2306], ["N", 0.3333, 1.0, 0.2306], ["N", 0.1667, 0.1667, 0.2306], ["N", 0.3333, 0.5, 0.2306], ["N", 0.5, 0.8333, 0.2306], ["N", 0.5, 0.3333, 0.2306], ["N", 0.6667, 0.6667, 0.2306], ["N", 0.8333, 1.0, 0.2306], ["N", 0.6667, 0.1667, 0.2306], ["N", 0.8333, 0.5, 0.2306], ["N", 0.0, 0.8333, 0.2306], ["N", 1.0, 0.3333, 0.2306], ["H", 0.3333, 1.0, 0.252], ["H", 0.1667, 0.1667, 0.252], ["H", 0.3333, 0.5, 0.252], ["H", 0.5, 0.8333, 0.252], ["H", 0.6667, 0.6667, 0.252], ["H", 0.6667, 0.1667, 0.252], ["H", 0.8333, 0.5, 0.252], ["H", 0.0, 0.8333, 0.252], ["H", 1.0, 0.3333, 0.252], ["N", 0.3492, 0.3503, 0.68], ["Y", 0.1691, 0.1676, 0.6532], ["N", 0.8234, 0.3344, 0.9103], ["O", 0.4513, 0.3602, 0.7919], ["O", 0.1254, 0.4192, 0.9089], ["O", 0.8857, 0.5819, 0.7444], ["N", 0.0446, 0.3473, 0.7926], ["O", 0.5123, 0.1739, 0.6721], ["Y", 0.1738, 0.3319, 0.7126], ["O", 0.6625, 0.837, 0.6265], ["N", 0.9934, 0.0088, 0.6263], ["O", 0.1636, 0.971, 0.9154], ["O", 0.5238, 0.6708, 0.9074], ["Sc", 0.1628, 0.149, 0.9375], ["Y", 0.3209, 0.1218, 0.8826], ["Sc", 0.0078, 0.3535, 0.9445], ["O", 0.5833, 0.8981, 0.79], ["Y", 0.8727, 0.7141, 0.7093], ["Sc", 0.8754, 0.3473, 0.8135], ["O", 0.3516, 0.1828, 0.6259], ["O", 0.1704, 0.3288, 0.9599], ["Y", 0.3301, 0.5192, 0.9294], ["O", 0.5676, 0.9259, 0.8581], ["O", 0.8258, 0.1665, 0.6263], ["Sc", 0.8365, 0.0043, 0.6496], ["Sc", 0.0753, 0.7297, 0.7609], ["Sc", 0.6694, 0.8551, 0.7066], ["O", 0.3174, 0.1571, 0.9624], ["O", 0.1646, 0.3403, 0.6259], ["N", 0.8157, 0.8914, 0.8539], ["O", 0.7217, 0.705, 0.7888], ["Sc", 0.657, 0.846, 0.8832], ["Sc", 0.9083, 0.1951, 0.7664], ["Y", 0.2489, 0.9017, 0.707], ["O", 0.1703, 0.968, 0.8525], ["Sc", 0.0028, 0.3444, 0.6501], ["O", 0.4159, 0.074, 0.7327], ["N", 0.8293, 0.3307, 0.6785], ["Y", 0.7347, 0.0136, 0.8233], ["O", 0.5077, 0.5011, 0.6267], ["Sc", 0.679, 0.1593, 0.9406], ["N", 0.4461, 0.1048, 0.7921], ["Sc", 0.701, 0.847, 0.7656], ["O", 0.4702, 0.0964, 0.9118], ["Sc", 0.3405, 0.6966, 0.7493], ["O", 0.0608, 0.8659, 0.7313], ["O", 0.9491, 0.6716, 0.9037], ["Y", 0.7979, 0.4828, 0.8806], ["Sc", 0.0253, 0.9976, 0.7571], ["O", 0.5155, 0.2326, 0.8586], ["Sc", 0.5862, 0.2288, 0.7129], ["O", 0.7161, 0.0288, 0.9077], ["Sc", 0.5647, 0.0409, 0.7663], ["Y", 0.6976, 0.5165, 0.7726], ["O", 0.6665, 0.5115, 0.6759], ["Sc", 0.5072, 0.8329, 0.6555], ["O", 0.9892, 0.3284, 0.7286], ["O", 0.999, 0.9847, 0.9607], ["O", 0.6697, 0.4911, 0.9138], ["N", 0.3308, 0.5047, 0.7425], ["Sc", 0.0177, 0.5102, 0.7062], ["Y", 0.9819, 0.9074, 0.882], ["O", 0.9945, 0.1759, 0.676], ["O", 0.8186, 0.8249, 0.9145], ["Y", 0.336, 0.8921, 0.9384], ["Sc", 0.3339, 0.0067, 0.648], ["O", 0.0054, 0.1016, 0.9077], ["Sc", 0.5043, 0.341, 0.653], ["O", 0.1944, 0.1973, 0.7544], ["O", 0.5108, 0.0039, 0.9632], ["N", 0.9994, 0.5049, 0.6278], ["O", 0.3469, 0.8525, 0.671], ["Y", 0.5054, 0.5145, 0.7122], ["Sc", 0.8372, 0.1619, 0.706], ["N", 0.8482, 0.0064, 0.7321], ["O", 0.9941, 0.5032, 0.9629], ["Y", 0.9509, 0.2464, 0.8859], ["O", 0.6847, 0.6975, 0.7308], ["Sc", 0.0015, 0.8124, 0.9393], ["N", 0.6782, 0.0074, 0.6759], ["N", 0.8193, 0.2306, 0.8499], ["N", 0.1892, 0.8396, 0.6249], ["O", 0.6655, 0.331, 0.6274], ["Y", 0.256, 0.3859, 0.7822], ["Sc", 0.1676, 0.6717, 0.6502], ["Y", 0.6233, 0.1227, 0.8764], ["O", 0.7489, 0.1768, 0.7901], ["O", 0.1543, 0.8241, 0.9631], ["N", 0.9964, 0.6571, 0.6782], ["O", 0.3474, 0.6849, 0.6266], ["Sc", 0.8322, 0.9896, 0.9387], ["O", 0.5525, 0.3608, 0.7373], ["Sc", 0.3878, 0.1999, 0.7614], ["O", 0.4935, 0.4994, 0.9587], ["Y", 0.8989, 0.84, 0.814], ["Y", 0.4946, 0.3138, 0.9379], ["N", 0.1506, 0.4901, 0.6783], ["Y", 0.0073, 0.8347, 0.6465], ["Sc", 0.6614, 0.6633, 0.9353], ["O", 0.1803, 0.6899, 0.7278], ["O", 0.8304, 0.66, 0.9611], ["N", 0.8473, 0.1636, 0.9597], ["Sc", 0.6859, 0.1828, 0.6538], ["O", 0.8245, 0.8296, 0.6742], ["N", 0.0831, 0.8829, 0.7875], ["Sc", 0.8391, 0.5013, 0.6523], ["O", 0.6973, 0.1708, 0.7346], ["O", 0.8179, 0.6524, 0.6256], ["Sc", 0.8273, 0.4872, 0.9413], ["O", 0.2547, 0.7567, 0.7815], ["Y", 0.3343, 0.5096, 0.6529], ["Sc", 0.6679, 0.6709, 0.6504], ["O", 0.3179, 0.2798, 0.91], ["N", 0.6718, 0.3219, 0.9611], ["O", 0.5298, 0.8482, 0.7369], ["N", 0.8851, 0.9983, 0.7886], ["N", 0.7524, 0.4462, 0.8134], ["O", 0.6832, 0.8245, 0.9611], ["N", 0.1884, 0.9959, 0.6727], ["Sc", 0.5486, 0.2849, 0.8178], ["O", 0.3268, 0.6816, 0.9567], ["Y", 0.2645, 0.9174, 0.8112], ["N", 0.523, 0.6859, 0.6775]]}, "definitions": "The barrier for holes is the channel's valence edge less the insulator's, and that for electrons is the insulator's conduction edge less the channel's. By our own rule, the glass's valence edge passes over one filled level for every 20 anions, which in oxides usually puts it 0.2 to 0.7 eV under the highest, and with nitrogen can put it further. Its conduction edge passes over up to as many empty levels that are spread over fewer than ten atoms.", "run_times": ["r²SCAN and HSE06 on the channel's crystal (4 atoms): 11 s on 16 vCPUs (Intel Xeon).", "melt, quench and vibrations of the glass with PET-MAD, 6 runs (104 atoms): 1,626 to 2,167 s each on 4 vCPUs (AMD EPYC).", "r²SCAN relaxation of the glass in the DFT code, 6 runs (104 atoms): 159 to 746 s each on 16 vCPUs (Intel Xeon).", "levels of the glass in the DFT code, once with HSE06 and twice with dielectric-dependent PBE0, 6 runs (104 atoms): 358 to 598 s each on 16 vCPUs (Intel Xeon).", "melt and quench of the insulator on the channel with PET-MAD, 10 runs (291 atoms): 619 to 1,644 s each on 16 vCPUs (AMD EPYC, Intel Xeon).", "r²SCAN relaxation of the stack in the DFT code, 10 runs (381 atoms): 455 to 1,761 s each on 16 vCPUs (Intel Xeon)."]}